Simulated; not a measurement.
{"formula": "CsAl3P6O20", "space_group": "Aea2", "property": "band gap", "method": {"name": "HSE06, without phonons or spin–orbit coupling, but for the values that name the coupling", "program": "dft"}, "structure": {"cell": {"a": 12.223, "b": 13.335, "c": 10.058}, "sites": [["Cs", "4a", 0, 0, -0.0002], ["Al", "4a", 0, 0, 0.3801], ["Al", "8b", 0.2212, 0.2281, 0.5491], ["P", "8b", 0.0424, 0.3124, 0.0661], ["P", "8b", 0.1953, 0.3669, 0.2701], ["P", "8b", 0.2195, 0.0773, 0.3028], ["O", "8b", 0.0518, 0.4051, 0.9779], ["O", "8b", 0.0709, 0.2278, 0.5745], ["O", "8b", 0.0734, 0.352, 0.215], ["O", "8b", 0.1052, 0.035, 0.2703], ["O", "8b", 0.1257, 0.2344, 0.0292], ["O", "8b", 0.1961, 0.4841, 0.2975], ["O", "8b", 0.2018, 0.3152, 0.4005], ["O", "8b", 0.2216, 0.1126, 0.4446], ["O", "8b", 0.225, 0.3438, 0.6617], ["O", "8b", 0.2407, 0.1489, 0.7012]], "relaxed_in": "r²SCAN", "starting_structure": "a measured one from the Crystallography Open Database"}, "values": {"band_gap_eV": 7.48, "gap_type": "direct", "valence_top_at": "Γ", "conduction_bottom_at": "Γ", "least_direct_gap_eV": 7.48, "band_gap_with_spin_orbit_eV": 7.48}, "ground_state": {"method": "r²SCAN", "program": "dft", "energy_above_hull_meV_per_atom": 4, "band_gap_eV": 6.32, "magnetic_order": "none"}, "notes_on_the_results": {"notes": ["Spin–orbit coupling doesn't change the gap in r²SCAN on this structure, and so is taken not to change HSE06's."], "on_the_method": {"known_error": "In our tests on 19 crystals other than halides to which it gave over 6 eV, HSE06 missed the measured gap, mostly an edge of absorption, by 0.65 eV on average, and was usually too narrow."}}, "run_times": {"this_property": ["HSE06 single point with band energies (60 atoms, 8 k-points, bands at 3 k-points): 42 s on 32 vCPUs (AMD EPYC).", "r²SCAN+SOC single point with band energies (60 atoms, 16 k-points, with a search for the band edges over many further k-points): 3.0 min on 16 vCPUs (AMD EPYC).", "Together these used 71 vCPU-minutes.", "Of these, the runs added for a study of the band edges with spin–orbit coupling (methods run: r²SCAN+SOC) used 48 vCPU-minutes.", "A calculation may also rest on runs that weren't added for it."]}}